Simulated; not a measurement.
{"property": "capture of carriers at a defect's level", "host": "zinc-blende GaP", "formula": "GaP", "space_group": "F-43m", "defect": "Ta on a site of Ga", "symbol": "Ta_Ga", "level": "(0/-1)", "series": ["Capture at the levels of Ta_Ga in zinc-blende GaP", "Capture at the (0/-1) level of Ta_Ga in zinc-blende GaP, alone and with a neighbouring defect", "Capture at the (0/-1) level of defects on a site of Ga in zinc-blende GaP", "Capture at the (0/-1) level of Ta on a cation's site, in several hosts"], "method": "Every value is calculated by DFT, and not measured, in our plane-wave PAW DFT code. Each is under its method's name: the screened hybrid HSE06; DD-r²SCAN, which is r²SCAN with a share of 1/ε∞ = 0.107 of unscreened exact exchange; the middle-range hybrid HISS; or plain r²SCAN, whose gap is too narrow. The cell has 216 sites, on r²SCAN's lattice, with one mean-value k-point and smooth cutoffs centred on 300 eV (HSE06 and HISS) and 360 eV (DD-r²SCAN and r²SCAN). Each charge's start came from a search of many sites, shapes and spins in r²SCAN and HSE06. HSE06 relaxed those starts. To find two states that a downhill path joins, one charge's structure is then given the other charge and relaxed. Each method relaxed both states at those spins, and followed each along the line through the minima, with closed shells kept unpolarised. Lower electronic states were searched for at both minima's structures, and not at the other points. The points take a looser SCF tolerance than the default, which moved a test's energy by under 0.2 meV. Where the carrier leaves its orbital on the defect, the difference of the two curves is extended as a straight line. Levels have Kumagai and Oba's correction (Phys. Rev. B 89, 195205), and count from that method's own band edges. The ions beyond the cell are added, as a second vibration that a point charge displaces, to the relaxation energies, Huang–Rhys factors, light, barriers and cross-sections. Cross-sections follow Alkauskas, Yan and Van de Walle (Phys. Rev. B 90, 075202), on each method's anharmonic curves. All take HSE06's electron–phonon coupling with the bands within 26 meV of the edge, uncorrected for the cell's charge, and a point charge's Sommerfeld factor at HSE06's harmonic mean mass. That analysis is by our own code. There is no spin–orbit coupling, dispersion term, vibrational entropy or narrowing of the gap by vibrations.", "lab_check": {"result": "This kind missed most of the marks that were set before it was compared with measurements. Only its levels passed. The figures are HSE06's, mostly for Si, Ge and GaN, and no gate oxide or silicon nitride was checked.", "levels": "Passed in HSE06 and DD-r²SCAN, and missed in the other two. 55 of 57 were found, and missed by 0.13 eV on average (10% of the gap), and by up to 0.67. DD-r²SCAN's missed by 0.13, HISS's by 0.18 and r²SCAN's by 0.28. Differences within a host missed by 0.14 eV, which is 90% of their mean size, though those over 0.2 eV had the right sign in 93% of pairs. The only three in oxides (Ga₂O₃ and ZnO) were all about 0.4 eV too shallow (34 to 71% of their depth). HSE06's gaps of GaN and AlN are 8% too narrow, and the other hybrids' 5 to 16% too wide. Oxides' gaps may be further off.", "relaxation_energies": "Missed. 20 were too large by 0.17 eV on average (53% of the measured mean), as an offset and not a factor, and the other hybrids' were larger still. In GaN about 0.07 eV of that comes from how the measured ones are defined. Changes within a host were good to 28%, and those over 0.1 eV had the right sign in 96% of pairs. Ten phonon energies were 37% too low, largely as they leave out the ions beyond the cell.", "light": "Missed. All 16 energies were too low, by 0.45 eV on average (17%; DD-r²SCAN's missed by 12% and HISS's by 11%) and by up to 1.3 in ZnO, though changes over 0.2 eV within a host all had the right sign. Ten widths in GaN were within 11% on average, but their order was unreliable.", "cross_sections": "Missed badly. 30 of 44 got a value. The 16 that release under three times their relaxation energy were off by a median factor of 10, and by up to 10⁵. The other 14 were off by a median factor of about 6,000, and by up to 10¹⁰ or more, nearly all too low, as were all 7 at attractive centres.", "barriers": "Missed. The cross-sections' own had a value for only 11, which missed by 0.02 eV on average, or as much as their size. Of the 16 classical barriers on the curves, 8 were under 0.1 eV, and the rest were 0.12 to 2.3 eV. So a high barrier or a small cross-section here doesn't show that the real capture is slow."}, "known_error": "A random sample, of 69 levels of 25 defects, was repeated in HSE06 in a cell about twice as large, at one k-point. In gaps over 2 eV the levels moved by 0.3% of the gap on average, the relaxation energies by 1.5% of their mean and the barriers by 5% of theirs. In narrower gaps those were 1.3%, 7% and 27%, the last mostly in a few cases. Cross-sections typically moved under twofold, but at worst by over 10⁵ (in Ge). By the later, fuller set of those repeats, about one in nine distances between the minima, and one in seven Huang–Rhys factors, moved by 10% or more. Searching 26 crossings in all coordinates changed their barriers by about 20% of their mean, and lowered 5 by over 0.1 eV. In a small cell, VASP's HSE06 repeated 172 sums of the two relaxation energies to 0.3% of their mean in the wider gaps, and to 0.5% in the narrower. In one more it ended in another electronic state, and was 55% higher. A barrier that rests on an extended curve is rough. Searching 47 defects again, with three times the random moves, found a state that was over 0.1 eV lower at 5 of their 154 stable charges (3%), all in oxides.", "definitions": "Q is the mass-weighted distance along the straight line from the higher charge's minimum (x = 0) to the lower's (x = 1). A charge's relaxation energy is its energy at the other's structure above its own minimum. Its phonon energy is from the cell's curvature along Q about that minimum, and its Huang–Rhys factor counts the phonons in its relaxation. A barrier on the curves is the least classical energy at which the two states meet, with the carrier at its band's edge. Tunnelling or a crossing off the line can make a real activation energy far lower, and a repulsive centre's field adds to it. Marcus's is (released − λ)²/4λ, for the mean relaxation energy λ, where the two are within twofold. A capture is inverted if it releases more than the final charge's relaxation energy. Light's energies are vertical ones, between the level and that band's edge. They're given where they lie in the gap and both charges keep the carrier on the defect, and don't show that it glows. A width is at half height, for a Gaussian. It takes one vibration along the line for all those in the cell, and so is narrower than they would give wherever soft and stiff ones both take part. A cross-section is for direct capture by many phonons alone, into one final structure, and is the coefficient over √(3kT/m), with the density-of-states mass. It leaves out capture through excited or hydrogen-like states, other vibrations, Auger capture and light, so a real one can be far larger. The carrier is taken to be in its band, though many oxides trap holes by themselves. A host's atom between the sites, with an empty site beside it, has sometimes just swung aside by about 1 Å, with its bonds whole. A small v is a vacancy.", "notes_with_values_in_HSE06_unless_they_name_another_method": ["Some of these results are doubtful; see the notes after them."], "band_gap_eV": {"HSE06": 2.26, "DD-r²SCAN": 2.35, "HISS": 2.54, "r²SCAN": 1.85}, "level_above_valence_band_eV": {"HSE06": 2.19, "DD-r²SCAN": 2.22, "HISS": 2.54, "r²SCAN": 1.82}, "distance_between_the_minima_u½Å": {"HSE06": 0.96, "DD-r²SCAN": 0.95, "HISS": 0.94, "r²SCAN": 0.91}, "longest_move_of_an_atom_Å": {"HSE06": 0.04, "DD-r²SCAN": 0.05, "HISS": 0.04, "r²SCAN": 0.05}, "part_of_each_relaxation_energy_from_ions_beyond_the_cell_eV": 0.02, "states": [{"charge": 0, "net_spin_μB": 2, "structure_in_HSE06": "One Ta lies on a 4-fold site of Ga, with 4 P at 2.43 Å.", "relaxation_energy_eV": {"HSE06": 0.08, "DD-r²SCAN": 0.08, "HISS": 0.08, "r²SCAN": 0.07}, "phonon_energy_meV": {"HSE06": 23, "DD-r²SCAN": 23, "HISS": 24, "r²SCAN": 22}, "Huang_Rhys_factor": {"HSE06": 3.0, "DD-r²SCAN": 3.0, "HISS": 3.0, "r²SCAN": 2.7}}, {"charge": -1, "net_spin_μB": 1, "structure_in_HSE06": "One Ta lies on a 4-fold site of Ga, with 4 P at 2.40 to 2.41 Å.", "relaxation_energy_eV": {"HSE06": 0.08, "DD-r²SCAN": 0.08, "HISS": 0.08, "r²SCAN": 0.07}, "phonon_energy_meV": {"HSE06": 23, "DD-r²SCAN": 23, "HISS": 24, "r²SCAN": 22}, "Huang_Rhys_factor": {"HSE06": 2.9, "DD-r²SCAN": 2.9, "HISS": 2.9, "r²SCAN": 2.6}}], "electron_capture": {"reaction": "Ta_Ga(0) + e⁻ → Ta_Ga(-1)", "centre": "neutral", "energy_released_eV": {"HSE06": 0.07, "DD-r²SCAN": 0.13, "HISS": 0.0, "r²SCAN": 0.02}, "barrier_rests_on_an_extended_curve_in": "DD-r²SCAN", "barrier_on_the_curves_eV": {"HSE06": 0.0, "DD-r²SCAN": 0.01, "HISS": 0.02, "r²SCAN": 0.01}, "Marcus's_barrier_eV": {"HSE06": 0.0, "DD-r²SCAN": 0.01, "HISS": 0.02, "r²SCAN": 0.01}, "emitted_light_eV": {"DD-r²SCAN": 0.05}, "absorbed_light_that_frees_the_carrier_eV": {"HSE06": 0.15, "DD-r²SCAN": 0.21, "HISS": 0.08, "r²SCAN": 0.1}, "direct_multiphonon_cross_section_at_300_K_cm²": {"HSE06": 3e-15, "DD-r²SCAN": 3.7e-15, "HISS": 4.1e-16, "r²SCAN": 1.4e-15}, "its_range_among_the_hybrids_in_decades": 1.0, "in_HSE06": {"coupling_eV_per_u½Å": 0.016, "coupling_taken_at": "Ta_Ga(-1)", "Sommerfeld_factor_at_300_K": 1.0, "coefficient_at_300_K_cm³_per_s": 5.7e-08, "cross_section_cm²": {"150 K": 5.3e-15, "450 K": 2.1e-15}, "its_activation_energy_near_300_K_eV": -0.02}}, "hole_capture": {"reaction": "Ta_Ga(-1) + h⁺ → Ta_Ga(0)", "centre": "attractive", "energy_released_eV": {"HSE06": 2.19, "DD-r²SCAN": 2.22, "HISS": 2.54, "r²SCAN": 1.82}, "barrier_on_the_curves_eV": {"HSE06": "over 2.5", "DD-r²SCAN": "over 2.5", "HISS": "over 2.5", "r²SCAN": "over 2.5"}, "Marcus's_barrier_eV": {"HSE06": "over 2.5", "DD-r²SCAN": "over 2.5", "HISS": "over 2.5", "r²SCAN": "over 2.5"}, "emitted_light_eV": {"HSE06": 2.11, "DD-r²SCAN": 2.14, "HISS": 2.46, "r²SCAN": 1.75}, "its_width_at_0_K_eV": {"HSE06": 0.12, "DD-r²SCAN": 0.12, "HISS": 0.12, "r²SCAN": 0.11}, "absorbed_light_that_frees_the_carrier_eV": {"DD-r²SCAN": 2.3}, "doubts_on_the_cross_section": "In HSE06 the capture releases over three times its relaxation energy, where one vibration gives far too little, and other routes usually take over. An attractive centre often captures much faster through its hydrogen-like states.", "direct_multiphonon_cross_section_at_300_K_cm²": {"HSE06": "under 1e-24", "DD-r²SCAN": "under 1e-24", "HISS": "under 1e-24", "r²SCAN": "under 1e-24"}, "in_HSE06": {"coupling_eV_per_u½Å": 0.0022, "coupling_taken_at": "Ta_Ga(-1)", "Sommerfeld_factor_at_300_K": 6.8}}, "agreement_between_methods": {"the_level_lies": {"in the gap's upper half": "HSE06, DD-r²SCAN and r²SCAN", "outside the gap": "HISS"}, "the_lower_barrier_on_the_curves_is": {"the electron's": "HSE06, DD-r²SCAN, HISS and r²SCAN"}, "the_electron's_capture_is": {"not inverted": "HSE06, HISS and r²SCAN", "inverted": "DD-r²SCAN"}, "the_hole's_capture_is": {"inverted": "HSE06, DD-r²SCAN, HISS and r²SCAN"}, "range_of_λ_among_the_hybrids_as_percent_of_its_mean": 7}, "atoms_in_HSE06": {"orbital_that_takes_the_carrier": "By Löwdin's projections at x = 0.5 and one k-point, which can make like atoms differ, it has 58% on Ta1 (mostly d), and 6% on the half of the atoms that is furthest from the defect.", "bonds_and_near_distances_that_change_most_Å_from_0_to_-1": ["P3–Ta1 2.426 → 2.400", "P2–Ta1 2.426 → 2.401", "P1–Ta1 2.426 → 2.401", "P4–Ta1 2.429 → 2.406", "Ga3–P2 2.366 → 2.351", "Ga4–P4 2.366 → 2.351"], "columns": "atom | place at x = 0, in Å from the defect's middle | move to x = 1, in Å | moments at x = 0 and 1, in μB | Bader charges likewise", "nearest_atoms": ["Ta1 | 0.00 0.00 0.00 | -0.01 0.01 0.00 | 1.30 0.66 | 1.45 1.32", "P1 | -1.40 -1.40 1.40 | 0.02 0.01 -0.02 | 0.06 0.04 | -1.07 -1.06", "P2 | 1.40 1.40 1.40 | -0.01 -0.02 -0.02 | 0.06 0.03 | -1.07 -1.05", "P3 | 1.40 -1.40 -1.40 | -0.02 0.02 0.03 | 0.06 0.03 | -1.07 -1.05", "P4 | -1.40 1.40 -1.40 | 0.00 0.00 0.01 | 0.06 0.04 | -1.07 -1.07", "Ga1 | 0.00 -2.75 -2.75 | 0.03 0.01 0.01 | 0.02 0.00 | 0.95 0.93", "Ga2 | 2.75 0.00 -2.75 | -0.01 -0.03 0.01 | 0.02 0.00 | 0.95 0.93", "Ga3 | 2.75 2.75 0.00 | -0.01 -0.01 0.00 | 0.02 0.02 | 0.95 0.95", "Ga4 | -2.75 2.75 0.00 | 0.01 -0.01 0.00 | 0.02 0.02 | 0.96 0.96"]}, "curves_in_HSE06": {"columns": "x | Q in u½Å | the cell's energy in eV above its own minimum, of Ta_Ga(0) | of Ta_Ga(-1). Brackets mark a point that the curve leaves out, as one charge's electrons are changing their state there or before it, and a dash one that wasn't obtained.", "points": ["-7.07 | -6.75 | 2.588 | –", "-5.12 | -4.89 | 1.391 | –", "-3.31 | -3.16 | 0.593 | (0.851)", "-1.58 | -1.51 | 0.137 | 0.357", "0.00 | 0.00 | 0.000 | 0.055", "0.25 | 0.24 | 0.003 | 0.031", "0.50 | 0.48 | 0.014 | 0.014", "0.75 | 0.72 | 0.031 | 0.003", "1.00 | 0.96 | 0.056 | 0.000", "2.59 | 2.47 | 0.381 | 0.143", "4.24 | 4.05 | 1.037 | 0.606", "5.89 | 5.63 | 2.030 | 1.405", "7.62 | 7.28 | 3.428 | 2.605"]}, "host_crystal": {"primitive_cell_Å": ["2.7260 -2.7260 0.0000", "-2.7260 0.0000 -2.7260", "2.7260 2.7260 0.0000"], "supercell_matrix": [[-3, -6, -3], [-3, 0, 3], [-3, 0, -3]], "nearest_image_Å": 16.4, "means_over_directions_in_r²SCAN": {"optical_permittivity": 9.38, "static_permittivity": 11.4, "mean_longitudinal_optical_phonon_meV": 49}, "masses_of_one_band_and_valley_in_HSE06": {"electron": {"density_of_states": 0.38, "harmonic_mean": 0.3}, "hole": {"density_of_states": 0.66, "harmonic_mean": 0.23}}}, "notes_on_the_results": {"notes_with_values_in_HSE06_unless_they_name_another_method": ["In the search for starts Ta_Ga(-1) had another spin within 0.1 eV, so its spin is undecided.", "In HISS the level lies outside the gap, so one of the two charges would give up its carrier to a band.", "In this host bonds that should be equal can come out slightly unequal. "]}, "run_times": ["HSE06 relaxation and search for lower electronic states in our DFT code, 3 runs (216 atoms): 29 to 84 s each on one H100.", "HSE06 in our DFT code: both charges' relaxations, the points of both curves, and the searches for lower electronic states (216 atoms): 430 s on one H100.", "HSE06 relaxation of the perfect supercell, and band edges in the primitive cell, in our DFT code (216 atoms): 12 s on one H100.", "HSE06 electron–phonon couplings with the band edges in our DFT code (216 atoms): 234 s on one H100.", "DD-r²SCAN in our DFT code: both charges' relaxations, the points of both curves, and the searches for lower electronic states (216 atoms): 608 s on one H100.", "DD-r²SCAN relaxation of the perfect supercell, and band edges in the primitive cell, in our DFT code (216 atoms): 23 s on one H200.", "HISS in our DFT code: both charges' relaxations, the points of both curves, and the searches for lower electronic states (216 atoms): 674 s on one H100.", "HISS relaxation of the perfect supercell, and band edges in the primitive cell, in our DFT code (216 atoms): 26 s on one H100.", "r²SCAN in our DFT code: both charges' relaxations, the points of both curves, and the searches for lower electronic states (216 atoms): 4,171 s on 32 vCPUs (AMD EPYC 9755).", "r²SCAN relaxation of the perfect supercell, and band edges in the primitive cell, in our DFT code (216 atoms): 112 s on 32 vCPUs (Intel Xeon)."]}